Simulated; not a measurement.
{"formula": "CaMg2(SO4)3", "space_group": "P6_3/m", "property": "orbital make-up of the electronic states", "method": {"name": "r²SCAN, with Löwdin's projections of the states", "program": "our DFT code", "known_error": "In our tests on 61 crystals, our DFT code and VASP agreed within 0.05 eV on a centre and 1 point on a share nine times in ten, but another choice of orbitals often changes a share by 10 to 60% of itself, and typically moves a centre by 0.1 eV, or by 0.3 for an early metal's d and 0.7 for a metal's p."}, "notes": ["Our DFT code projects the states on free atoms' orbitals, made orthogonal by Löwdin's method, and our own script averages over energy, so counts and shares are approximate.", "A shell's centre is the mean energy of the middle 80% of its filled states, over all its element's atoms, and its marks are the means around their 10% and 90% points. Its count includes its share of the bonds, so a formally empty shell has one too.", "What a shell has below the lowest energy that is counted, as in the 2s bands of N, O and F, is left out, so its count can be short.", "Energies are from the valence-band top, and states are counted down to −12 eV. A shell may have gaps between its marks, so its centre is a mean and needn't be a level. Weight in a distant band can pull a mark far out, and the centre too.", "The shares of the highest filled and the lowest empty state are means over any states that are degenerate with them. Those within 0.3 eV can differ, since a flatter band nearby can outweigh that state.", "The empty d shell of Ca is projected on for the shares, and not for the counts.", "The d shell of Ca is wide enough to take in part of the neighbours' states, so its weight in the filled states can be too high.", "The remaining notes are on the crystal's structure and ground state.", "The gap in r²SCAN is typically 20 to 30% too narrow, by our tests."], "caution": "Some of these results are doubtful; see the notes after them.", "values": {"filled_shells": {"S 3p": {"electrons_per_atom": 1.2, "centre_eV": -5.96, "lower_mark_eV": -6.8, "upper_mark_eV": -3.5}, "O 2p": {"electrons_per_atom": 5.0, "centre_eV": -2.67, "lower_mark_eV": -6.7, "upper_mark_eV": -0.2}}, "shares_within_0.3_eV_of_the_valence_band_top_percent": {"O 2p": 98, "the rest": 1}, "shares_within_0.3_eV_of_the_conduction_band_bottom_percent": {"Ca 3d": 28, "O 2p": 2, "S 3p": 2, "the rest": 68}, "shares_of_the_highest_filled_state_percent": {"O 2p": 99, "the rest": 1}, "shares_of_the_lowest_empty_state_percent": {"Ca 3d": 20, "S 3p": 1, "O 2p": 1, "the rest": 77}}, "structure": {"cell": {"a": 8.323, "c": 7.381}, "sites": [["Ca", "2b", 0, 0, 0], ["Mg", "4f", "1/3", "2/3", 0.0484], ["S", "6h", 0.3624, 0.033, 0.25], ["O", "6h", 0.0441, 0.203, 0.25], ["O", "6h", 0.1254, 0.5235, 0.25], ["O", "12i", 0.1442, 0.7052, 0.5854]], "relaxed_in": "r²SCAN", "starting_structure": "a calculated one from the Materials Project"}, "ground_state": {"method": "r²SCAN", "program": "our DFT code", "energy_above_hull_meV_per_atom": 6, "magnetic_order": "none"}, "notes_on_the_results": {"notes": ["The rest of the states lies in shells that aren't named, such as most elements' outer s, or in no orbital, as between the atoms. At the conduction-band bottom it is so large that the named shells are a poor description. Most metals' empty p shells aren't projected on, so their neighbours' counts and shares take in part of that weight."]}, "run_times": {"this_property": ["Our DFT code, r²SCAN single point with density of states, 2 runs (36 atoms, 4×4×4 k-mesh, 8×8×8 k-mesh for the density of states): 31 to 35 s each on 16 vCPUs (AMD EPYC).", "Of these, the runs added for the analysis of the shells (methods run: r²SCAN) used 8.3 vCPU-minutes.", "Of these, the runs added for the analysis of the band edges (methods run: r²SCAN) used 9.3 vCPU-minutes.", "A calculation may also rest on runs that weren't added for it."]}}